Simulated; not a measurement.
{"formula": "In4AsP3", "space_group": "P-43m", "property": "band gap's change with temperature", "method": {"name": "the non-adiabatic theory of Allen, Heine and Cardona, with r²SCAN's electrons and harmonic phonons from displaced atoms in a supercell, and a learned potential's thermal expansion", "program": "VASP 6.6.1, with our DFT code for the Born charges, the electronic permittivity and the expansion's effect on the gap; UPET 0.3.1 for the learned potentials; phonopy 4.13.0 to test the phonons; and our own scripts for the force constants, the longest polar waves, Fröhlich's estimate and the expansion", "known_error": "In our tests on tetrahedral group IV, III–V and II–VI semiconductors, 12 slopes near 300 K were typically 12% off measurement, mostly too gentle, and 15 zero-point shifts 40% off (most against the values in Miglio et al., arXiv:2011.12765), mostly too large in size, but other crystals may err far more: in LiH the method missed nearly all of the gap's measured fall from 0 to 300 K."}, "notes": ["Each shift, and each change of the cell, is from the static crystal, whose atoms are at rest. A band edge's shift is positive upward in energy. The edges' wave vectors are the ground state's, and a real or warm crystal may order its valleys otherwise. Excitons, spin–orbit coupling and the phonons' anharmonicity are left out.", "The thermal expansion is by the quasi-harmonic approximation to first order, in the learned potential PET-OMAD, on a structure that the potential relaxed and DFT didn't. Its strains are put on the cell that is given, and DFT gives their effect on the gap.", "Such potentials' expansions are typically 10 to 20% off measurement, and sometimes far more.", "The phonons were calculated in one supercell, of 64 atoms and with one wave vector for its electrons, and interpolated to a mesh of 16×16×16, with a correction for longer polar waves.", "The interpolation has the atoms' dipoles but not their quadrupoles, which overstates the piezoelectric coupling to sound, and can steepen the gap's fall by a few hundredths of a meV/K.", "The vibrations are calculated without rVV10, in the cell that was relaxed with it.", "Fröhlich's binding, αħω, is what the field of the polar phonons alone would give a carrier at its band edge, and is only for comparison. Its mass is the square of the mean of √m over directions and over the edge's bands, a polar phonon's energy from the edge.", "The gap at 300 K is the ground state's gap plus the shift, so it has that gap's error."], "caution": "The crystal's structure or ground state is in some doubt; see the notes after the results.", "structure": {"cell": {"a": 5.934}, "sites": [["In", "4e", 0.2539, 0.2539, 0.2539], ["As", "1a", 0, 0, 0], ["P", "3c", 0, 0.5, 0.5]], "relaxed_in": "r²SCAN+rVV10", "starting_structure": "an ordered model of a disordered alloy, made by putting other elements into a structure from the Materials Project or the Crystallography Open Database and relaxing it with the learned potential PET-OMat"}, "values": {"slope_at_300_K_meV_per_K": -0.31, "zero_point_shift_meV": -61, "shift_at_300_K_meV": -122, "change_from_0_to_300_K_meV": -61, "band_gap_at_300_K_in_r²SCAN+rVV10_eV": 0.69, "by_vibrations_at_a_fixed_lattice": {"slope_at_300_K_meV_per_K": -0.23, "zero_point_shift_meV": -39, "shift_at_300_K_meV": -88}, "by_thermal_expansion": {"slope_at_300_K_meV_per_K": -0.08, "zero_point_shift_meV": -23, "shift_at_300_K_meV": -34}, "valence_edge_at_a_fixed_lattice": {"at": "Γ", "slope_at_300_K_meV_per_K": 0.12, "zero_point_shift_meV": 22, "shift_at_300_K_meV": 48}, "conduction_edge_at_a_fixed_lattice": {"at": "Γ", "slope_at_300_K_meV_per_K": -0.11, "zero_point_shift_meV": -16, "shift_at_300_K_meV": -40}, "frohlich_coupling": {"hole": 0.27, "electron": 0.1}, "frohlich_binding_meV": {"hole": 10, "electron": 4}, "frohlich_mass_m_e": {"hole": 0.44, "electron": 0.062}, "mean_electronic_permittivity": 10.3, "mean_static_permittivity": 13.2, "mean_polar_phonon_meV": 39, "mean_phonon_meV": 24, "rms_displacement_along_one_axis_pm": {"P": {"0 K": 4.9, "300 K": 9.2}, "As": {"0 K": 4.1, "300 K": 9.3}, "In": {"0 K": 4.0, "300 K": 9.8}}, "volume_change_in_a_learned_potential_percent": {"0 K": 0.4, "300 K": 0.6}}, "ground_state": {"method": "r²SCAN+rVV10", "program": "our DFT code", "energy_above_hull_meV_per_atom": 4, "band_gap_eV": 0.81, "magnetic_order": "none"}, "notes_on_the_results": {"notes": ["A second learned potential, PET-MAD, gives its own expansion, likewise of a structure that it relaxed, which moves the gap by −21 meV at 0 K and −32 meV at 300 K, with a slope of −0.075 meV/K.", "Halving that mesh moves the shifts at 0 and 300 K by 5 and 3 meV, and the slope by 0.01 meV/K.", "In VASP's runs for the vibrations, the gap between the wave vectors of the ground state's edges is 0.83 eV before any shift.", "The remaining notes are on the crystal's structure and ground state.", "At its size, the gap in r²SCAN+rVV10 is typically 20 to 40% too narrow, by our tests, and can be under half the real one."]}, "run_times": {"this_property": ["Our DFT code, r²SCAN single point (8 atoms, 108 k-points): 6 s on 4 vCPUs (AMD EPYC).", "Our DFT code, r²SCAN DFPT permittivity and Born charges with their ground state (8 atoms, 108 k-points, 108-point k-mesh for the density and further k-points of its own for the field's response): 52 s on 4 vCPUs (AMD EPYC).", "The learned potential PET-OMAD, relaxation, and quasi-harmonic phonons in supercells (8-atom unit cell): 45 s on 4 vCPUs (Intel Xeon).", "Our DFT code, r²SCAN+rVV10 single point, 7 runs (8 atoms, 256 k-points): 8 to 17 s each on 4 vCPUs, summing to 78 s.", "Our DFT code, r²SCAN+rVV10 single point with band energies, 7 runs (8 atoms, 108 k-points, bands at 26 k-points): 9 to 16 s each on 4 vCPUs, summing to 83 s.", "The learned potential PET-MAD, relaxation, and quasi-harmonic phonons in supercells (8-atom unit cell): 64 s on 4 vCPUs (Intel Xeon)."]}}